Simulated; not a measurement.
{"formula": "SrMgSnCl6", "space_group": "P4_2nm", "property": "relaxed structure and formation energy", "method": {"name": "r²SCAN+rVV10", "program": "dft"}, "notes": ["A learned potential took the relaxation's first steps, and DFT finished it. No distortion of lower symmetry was looked for, except any that an order of spins or orbitals brings, so the crystal may be unstable against one.", "The values with spin–orbit coupling rest on a further run, with no atom moved. All the others leave it out.", "The hull is built from a list of measured and predicted phases of these elements, in the same method. Most of those were relaxed by a learned potential and then loosely by DFT, which in a few left the potential's cell as it was.", "A label such as Cl1 counts that element's sites, in the structure's order.", "Our list of phases has no other structure of this formula, so none was compared.", "The gap of a halide in r²SCAN+rVV10 is typically 25 to 35% too narrow, by our tests.", "With spin–orbit coupling a gap in r²SCAN+rVV10 is usually too narrow, so it needn't be nearer the real one than the gap without."], "values": {"formation_energy_eV_per_atom": -2.05, "energy_above_hull_meV_per_atom": 78, "cohesive_energy_eV_per_atom": 3.73, "band_gap_eV": 4.1, "gap_is_direct": true, "least_direct_gap_eV": 4.1, "density_g_per_cm3": 2.89, "volume_Å3_per_atom": 28.27, "magnetic_order": "none", "formation_energy_with_spin_orbit_eV_per_atom": -2.046, "band_gap_with_spin_orbit_eV": 3.88, "least_direct_gap_with_spin_orbit_eV": 3.91, "dimensions_of_bonding": 3, "is_polar": true, "nearest_neighbours_Å": {"Mg–Cl": 2.51, "Sn–Cl": 2.82, "Sr–Cl": 2.85}, "neighbours": {"Sr": "6 Cl (2 at 2.85 and 4 at 2.88 Å) [SrCl₆ octahedron, angles 73 to 100°]", "Mg": "6 Cl (4 at 2.51 and 2 at 2.54 Å) [MgCl₆ octahedron, angles 84 to 95°]", "Sn": "6 Cl (2 at 2.82, 2 at 2.84 and 2 at 2.85 Å) [SnCl₆ octahedron, angles 72 to 100°]", "Cl1": "1 Mg at 2.51 Å, 1 Sn at 2.84 Å and 1 Sr at 2.85 Å", "Cl2": "1 Mg at 2.51 Å, 1 Sn at 2.82 Å and 1 Sr at 2.88 Å", "Cl3": "1 Mg at 2.54 Å, 1 Sn at 2.85 Å and 1 Sr at 2.88 Å"}, "lowest_mixture_of_other_formulas": [{"formula": "SrSn2Cl6", "space_group": "Cc", "share_of_atoms": 0.5, "formation_energy_eV_per_atom": -1.795, "structure_is_from": "our own calculations"}, {"formula": "MgCl2", "space_group": "R-3m", "share_of_atoms": 0.25, "formation_energy_eV_per_atom": -2.229, "structure_is_from": "the Materials Project"}, {"formula": "Sr2MgCl6", "space_group": "P2_1/c", "share_of_atoms": 0.25, "formation_energy_eV_per_atom": -2.695, "structure_is_from": "Alexandria"}], "energy_above_that_mixture_meV_per_atom": 78}, "structure": {"cell": {"a": 6.397, "c": 12.437}, "sites": [["Sr", "2a", 0, 0, 0], ["Mg", "2a", 0, 0, 0.3337], ["Sn", "2a", 0, 0, 0.6676], ["Cl", "4c", 0.1852, 0.1852, 0.4836], ["Cl", "4c", 0.1892, 0.1892, 0.1861], ["Cl", "4c", 0.2192, 0.2192, 0.8323]], "relaxed_in": "r²SCAN+rVV10", "before_relaxation": {"source": "a calculated one from the Alexandria database", "space_group": "P4_2nm", "cell": {"a": 6.498, "c": 12.571}, "sites": [["Sr", "2a", 0, 0, 0], ["Mg", "2a", 0, 0, 0.3341], ["Sn", "2a", 0, 0, 0.6681], ["Cl", "4c", 0.1841, 0.1841, 0.4842], ["Cl", "4c", 0.1879, 0.1879, 0.1862], ["Cl", "4c", 0.218, 0.218, 0.8325]]}}, "notes_on_the_results": {"notes": ["Through its 6 Cl, Sr shares edges with 1 Mg and 1 Sn, and corners with 4 Mg and 4 Sn. Through its 6 Cl, Mg shares edges with 1 Sr and 1 Sn, and corners with 4 Sr and 4 Sn. Through its 6 Cl, Sn shares edges with 1 Sr and 1 Mg, and corners with 4 Sr and 4 Mg.", "The formation energy is relative to fcc Sr (ferromagnetic in r²SCAN+rVV10, unlike the real metal; the moments lower that metal by about 8 meV per Sr atom), hcp Mg, grey Sn and Cl₂ molecules.", "No moments survive from a start with parallel spins.", "The band gap is direct, at a point near k = (0.47, 0.04, 0.47). The conduction bands are as low at a point near k = (0.28, 0.23, 0.14), to within 0.01 eV. Here k is in the reciprocal axes of the conventional cell."], "on_the_method": {"known_error": "On compounds with a large volume per atom in our tests, it missed measured formation enthalpies by 0.06 eV per atom and volumes by 1.7% on average. Its competing phases and elements may have used any of our builds. Put on one zero, their energies agreed within 0.13 meV per atom in nine of ten, but about one magnetic run in fifty ended in another state."}}, "run_times": {"relaxation_and_ground_state": ["The learned potential PET-MAD, first guess at the structure, which DFT may not use (18 atoms): 10 s on 4 vCPUs (AMD EPYC).", "r²SCAN+rVV10 single point, 3 runs (18 atoms): from 20 s (18 k-points) to 39 s (16 k-points, spin-polarised) on 4 vCPUs (Intel Xeon), summing to 87 s.", "r²SCAN+rVV10 relaxation (18 atoms, 16 k-points, 4 steps): 21 s on 4 vCPUs (Intel Xeon).", "r²SCAN+rVV10 single point with band energies, 6 runs (18 atoms, 18 k-points): from 17 s (bands at 42 k-points) to 21 s (bands at 35 k-points) on 16 vCPUs (Intel Xeon), summing to 1.9 min.", "r²SCAN+rVV10+SOC single point with band energies, 2 runs (18 atoms, 18 k-points): 36 s (bands at 13 k-points) and 45 s (with a search for the band edges over many further k-points) on 16 vCPUs (Intel Xeon).", "Together these used 61 vCPU-minutes."]}}